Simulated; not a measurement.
{"formula": "NH4FeBr3", "space_group": "P1", "property": "dielectric response", "method": {"name": "r²SCAN+U+rVV10 (U = 2.5 eV on Fe) finite displacements for the vibrations and the Born charges, by forces and Berry phases, and HSE06 perturbation theory for the electronic permittivity, at 0 K, in its magnetic order", "program": "dft", "known_error": "In our tests of this method on magnetic insulators in which HSE06 gave a value, most of them with a U, the electronic permittivity was typically 5% from the measured one (12 crystals, whose mean errors reached 10%), and the static one typically 7% (15, many measured at room temperature, whose mean errors reached 21%), but no tested crystal was molecular or hydrogen-bonded or was made of layers or chains."}, "notes": ["Harmonic stretches of bonds to H lie several per cent above the real ones.", "Any group that turns in the real crystal, and would add to the static permittivity, is held here in one orientation.", "The indices and the reflectance, at normal incidence, hold well below the gap and above the vibrations, and the polarisability is by Clausius and Mossotti's relation. A single permittivity is a mean over directions, and the single index and the reflectance follow from the mean electronic permittivity. The principal indices are listed lowest first, and the birefringence is their spread.", "Tensors have x along a and y in the plane of a and b, and a Born tensor is that of the atom at its site's listed position, with a row for each direction of the field. An element's sites are numbered in the structure's order.", "The listed frequencies are harmonic, at Γ and transverse, with each degenerate set given once. Stability away from Γ wasn't calculated.", "The static permittivity is for a cell that keeps its shape, so it leaves out any part from a piezoelectric strain.", "The remaining notes are on the crystal's structure and ground state.", "In our tests on five chlorides and bromides, the gap in r²SCAN with a U was up to 1.5 eV too narrow.", "r²SCAN+U+rVV10 can choose the wrong magnetic order, or give one to a crystal that really has none.", "With a U, an order of the d orbitals can distort a crystal far more than it really does."], "caution": "Some of these results are doubtful; see the notes after them.", "structure": {"cell": {"a": 6.373, "b": 7.269, "c": 7.359, "alpha": 60.9, "beta": 85.46, "gamma": 83.7}, "sites": [["N", "1a", 0, 0, 0], ["N", "1a", 0.4675, 0.6527, 0.7014], ["H", "1a", 0.0056, 0.1304, 0.8542], ["H", "1a", 0.1313, 0.9839, 0.0795], ["H", "1a", 0.3206, 0.6157, 0.7711], ["H", "1a", 0.4704, 0.6623, 0.5568], ["H", "1a", 0.4975, 0.796, 0.6871], ["H", "1a", 0.5767, 0.5361, 0.7935], ["H", "1a", 0.868, 0.0213, 0.0796], ["H", "1a", 0.9936, 0.8648, 0.9881], ["Fe", "1a", 0.2465, 0.326, 0.3556], ["Fe", "1a", 0.7477, 0.3227, 0.3572], ["Br", "1a", 0.0045, 0.5195, 0.0212], ["Br", "1a", 0.0393, 0.0006, 0.4798], ["Br", "1a", 0.4572, 0.6535, 0.226], ["Br", "1a", 0.4917, 0.1315, 0.684], ["Br", "1a", 0.5459, 0.185, 0.1629], ["Br", "1a", 0.9493, 0.4705, 0.5417]], "relaxed_in": "r²SCAN+U+rVV10 (U = 2.5 eV on Fe)", "starting_structure": "a calculated one from the Materials Project"}, "values": {"static_permittivity": 8.47, "electronic_permittivity": 3.3, "ionic_permittivity": 5.18, "refractive_index": 1.82, "principal_refractive_indices": [1.788, 1.797, 1.861], "birefringence": 0.074, "reflectance_below_the_gap": 0.084, "electronic_polarisability_Å3_per_formula_unit": 15.3, "static_permittivity_tensor": [[10.4, -0.13, -1.38], [-0.13, 7.38, 0.44], [-1.38, 0.44, 7.61]], "electronic_permittivity_tensor": [[3.46, 0.04, -0.02], [0.04, 3.23, 0], [-0.02, 0, 3.2]], "born_charges_e": [{"site": "N1", "mean": -0.78, "tensor": [[-0.58, 0.17, 0.03], [0.21, -1.02, 0.03], [0.06, 0.15, -0.76]]}, {"site": "N2", "mean": -0.78, "tensor": [[-0.58, -0.03, 0.08], [0.01, -0.89, -0.11], [0.12, 0.02, -0.88]]}, {"site": "H1", "mean": 0.54, "tensor": [[0.3, -0.06, 0.04], [-0.02, 0.36, -0.23], [0, -0.3, 0.95]]}, {"site": "H2", "mean": 0.48, "tensor": [[0.5, -0.04, 0.08], [-0.1, 0.5, 0.03], [0.11, 0.03, 0.44]]}, {"site": "H3", "mean": 0.55, "tensor": [[0.7, -0.03, -0.24], [-0.04, 0.29, -0.04], [-0.34, -0.03, 0.67]]}, {"site": "H4", "mean": 0.54, "tensor": [[0.3, 0, 0.08], [-0.02, 0.59, 0.42], [0.07, 0.32, 0.73]]}, {"site": "H5", "mean": 0.55, "tensor": [[0.31, 0.14, 0], [0.13, 1.08, -0.11], [-0.01, -0.21, 0.27]]}, {"site": "H6", "mean": 0.49, "tensor": [[0.41, -0.05, 0.02], [-0.08, 0.36, -0.03], [0.04, -0.09, 0.69]]}, {"site": "H7", "mean": 0.55, "tensor": [[0.68, -0.27, -0.14], [-0.35, 0.6, 0.22], [-0.18, 0.2, 0.38]]}, {"site": "H8", "mean": 0.56, "tensor": [[0.26, 0.06, 0.01], [0.09, 1.12, -0.11], [0, -0.23, 0.31]]}, {"site": "Fe1", "mean": 2.08, "tensor": [[2.69, 0.14, -0.11], [0.16, 1.84, -0.15], [-0.04, -0.06, 1.69]]}, {"site": "Fe2", "mean": 2.1, "tensor": [[2.74, 0.11, 0.07], [0.17, 1.78, 0.09], [0.07, 0.18, 1.77]]}, {"site": "Br1", "mean": -1.2, "tensor": [[-1.29, -0.06, 0.12], [-0.08, -0.88, 0.12], [0.13, 0.12, -1.42]]}, {"site": "Br2", "mean": -1.09, "tensor": [[-1.29, -0.04, -0.01], [-0.02, -1.22, 0.24], [-0.02, 0.24, -0.76]]}, {"site": "Br3", "mean": -1.15, "tensor": [[-1.26, -0.01, -0.05], [-0.03, -1.34, 0.15], [-0.07, 0.15, -0.84]]}, {"site": "Br4", "mean": -1.14, "tensor": [[-1.25, -0.09, 0.03], [-0.07, -0.89, 0.1], [0.02, 0.12, -1.28]]}, {"site": "Br5", "mean": -1.17, "tensor": [[-1.38, 0.06, 0.03], [0.06, -1.19, -0.35], [0.08, -0.37, -0.94]]}, {"site": "Br6", "mean": -1.13, "tensor": [[-1.28, -0.01, -0.02], [-0.02, -1.09, -0.26], [-0.03, -0.25, -1.02]]}], "infrared_active_frequencies_cm-1": [40, 56, 67, 70, 71, 78, 82, 85, 89, 94, 102, 109, 116, 117, 121, 123, 130, 133, 140, 142, 147, 148, 153, 164, 169, 174, 189, 207, 220, 230, 251, 253, 272, 1418, 1425, 1440, 1447, 1449, 1451, 1684, 1687, 1694, 1698, 3202, 3210, 3258, 3268, 3318, 3332, 3412, 3443], "permittivity_that_each_adds": [0.05, 0.42, 0.14, 0.21, 0.06, 0.3, 0.1, 0.11, 0.03, 0.1, 0.02, 0.3, 0.13, 0.13, 0.19, 0.07, 0.28, 0.35, 0.34, 0.06, 0.44, 0.2, 0.44, 0.14, 0.06, 0.1, 0.12, 0.15, 0.02, 0.02, 0.01, 0.0, 0.0, 0.01, 0.0, 0.01, 0.01, 0.0, 0.01, 0.0, 0.0, 0.0, 0.0, 0.0, 0.0, 0.01, 0.01, 0.01, 0.01, 0.0, 0.0], "other_optical_frequencies_cm-1": [], "highest_polar_longitudinal_frequency_cm-1": 3447}, "ground_state": {"method": "r²SCAN+U+rVV10", "program": "dft", "energy_above_hull_meV_per_atom": 5, "magnetic_order": "antiferromagnetic"}, "notes_on_the_results": {"notes": ["Perturbation theory here doesn't take r²SCAN with spin, so the electronic permittivity is HSE06's, on the same structure. The field's k-mesh was a little too coarse. So HSE06's response is corrected by half of the change that PBEsol+U shows from that mesh to a converged one, since HSE06's electronic permittivity changed by about that share in our tests. Uncorrected, the mean electronic permittivity is 3.26.", "Of the 5.18 that the ions add to the mean permittivity, 0.44 comes from the vibration at 153 cm⁻¹ (kinetic energy 42% N, 28% H and 21% Br), 0.44 from that at 147 cm⁻¹ (32% N, 28% Br, 25% Fe and 16% H) and 0.42 from that at 56 cm⁻¹ (39% Br, 30% N and 30% H). The polar vibrations' mean frequency, weighted by what each adds and taken over inverse squares, is 101 cm⁻¹. That leaves out those under 56 cm⁻¹, which together add only 0.05.", "The lowest optical vibration's kinetic energy is 95% Br, and the highest one's 93% H.", "A comparison in PBEsol, with a U of 3.5 eV on Fe, without dispersion forces, on the crystal relaxed again, gave no result. The electrons, or their response, did not reach self-consistency. That relaxation, and any run in PBEsol with phonons or Berry phases, count in this record's times, but not in its values.", "The remaining notes are on the crystal's structure and ground state.", "The crystal's relaxation began in space group P6_3 with 18 atoms in the primitive cell, and didn't keep that symmetry."]}, "run_times": {"this_property": ["r²SCAN+U+rVV10 finite-difference Γ-point phonons with their ground state (36 atoms, 16 k-points, spin-polarised): 56 min on 16 vCPUs (AMD EPYC).", "r²SCAN+U+rVV10 single point with Berry-phase polarisation, 109 runs (36 atoms, 32 k-points, spin-polarised): 31 to 92 s each on 16 vCPUs (AMD EPYC), summing to 1.9 h.", "HSE06 single point (36 atoms, 6 k-points, spin-polarised): 23 min on 16 vCPUs (AMD EPYC).", "HSE06 DFPT permittivity and Born charges with their ground state, with its SCF unconverged (36 atoms, 6 k-points, spin-polarised): 66 s on 32 vCPUs (AMD EPYC).", "HSE06 DFPT permittivity and Born charges with their ground state (36 atoms, 6 k-points, spin-polarised): 84 min on 32 vCPUs (AMD EPYC).", "PBEsol+U single point, 3 runs (36 atoms, spin-polarised): from 22 s (16 k-points) to 44 s (72 k-points) on 16 vCPUs (AMD EPYC), summing to 95 s.", "PBEsol+U search for the lowest filling of the orbitals (36 atoms, 6 k-points, spin-polarised, light settings): 5.2 min on 4 vCPUs (AMD EPYC).", "PBEsol+U single point with band energies, 4 runs (36 atoms, spin-polarised): from 62 s (72 k-points, bands at 44 k-points) to 88 s (64 k-points, bands at 70 k-points) on 16 vCPUs (AMD EPYC), summing to 5.3 min.", "PBEsol+U DFPT permittivity and Born charges with their ground state (36 atoms, 6 k-points, spin-polarised): 4.6 min on 16 vCPUs (AMD EPYC).", "PBEsol+U DFPT permittivity and Born charges with their ground state (36 atoms, 32 k-points, 120-point k-mesh for the field's response in a reduced basis, spin-polarised): 6.2 min on 32 vCPUs (AMD EPYC).", "PBEsol+U relaxation, 3 runs (36 atoms, spin-polarised): from 70 s (18 k-points, 2 steps) to 3.4 min (64 k-points, 2 steps) on 16 vCPUs (AMD EPYC), summing to 7.2 min.", "PBEsol+U DFPT Γ-point phonons, permittivity and Born charges with their ground state, with its SCF unconverged, 2 runs (36 atoms, 30 k-points, spin-polarised): 15 to 18 min each on 16 vCPUs (AMD EPYC).", "Together these used 114 vCPU-hours."]}}